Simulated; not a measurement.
{"formula": "CoAl0.5Ga0.5", "space_group": "Pm-3m", "property": "random alloy", "of": {"alloy": "CoAl1-xGax", "x": 0.5}, "method": {"name": "r²SCAN on a special quasirandom cell of 60 atoms, at 0 K and without the entropy of mixing", "program": "The DFT code, and icet 4.0 for the arrangement", "known_error": "We have no test on such alloys, and in our tests on eight alloys of two metals, the mixing energy missed the measured or fitted one by 17 meV per atom on average, and by 48 in Cu–Au."}, "notes": ["The cell's spins were started in the antiferromagnetic order that was found for CoGa. No other start was tried, so a lower state may exist, and a real alloy's spins may be disordered. The mixing energy is taken from each end member's own lowest state, which for CoAl is antiferromagnetic.", "In our tests on metals, r²SCAN made strong magnets' moments 14% too large on average, and gave moments to many that have no magnetic order, which can also shift a mixing energy.", "The distances are means over each shared site's 8 nearest atoms.", "The formation energy is relative to ferromagnetic fcc Co (lower in r²SCAN than its usual form), α-Ga and fcc Al.", "r²SCAN puts the magnetic metals Cr, Fe and Co too low in energy beside many of their compounds, so one that has been made can seem unstable, most of all where that element is among its competing phases. In our tests, the formation energies of CoSb, Co₂P, Zr₂Co, HfCo₂, FeGe, FeSi and Cr₃Si lay about 0.1 to 0.2 eV per atom above measured ones, but those of Pt's alloys with Cr or Fe (CrPt₃, FePt, FePt₃ and Fe₃Pt) lay about as far below."], "structure": {"cell": {"a": 2.844}, "sites": [["Co", "1a", 0, 0, 0], [{"Al": 0.5, "Ga": 0.5}, "1b", 0.5, 0.5, 0.5]], "relaxed_in": "r²SCAN", "starting_structure": "one between the relaxed CoAl and CoGa, both begun in the structure of CoAl, which is a calculated one from the Materials Project"}, "values": {"mixing_energy_meV_per_atom": -0.7, "interaction_parameter_eV_per_shared_site": -0.005, "formation_energy_eV_per_atom": -0.364, "net_spin_moment_μB_per_atom": 0.0, "mean_sizes_of_spin_moments_in_atomic_spheres_μB": {"Co": 0.63}, "density_g_per_cm3": 7.75, "volume_Å3_per_atom": 11.49, "volume_above_vegards_law_percent": -0.1, "mean_nearest_neighbour_distances_Å": {"Co–Al": 2.46, "Co–Ga": 2.46}}, "ground_state": {"method": "r²SCAN", "program": "dft", "energy_above_hull_meV_per_atom": 1}, "notes_on_the_results": {"notes": ["The mixing energy takes the end members on the cell's own k-points, and would be −0.7 meV per atom with them on their usual meshes. In our tests on small cells of metals, the k-points left errors of up to 4 meV per atom in the mixing energy.", "The structure is the supercell's average, in CoAl's symmetry, and the atoms lie up to 0.03 Å from its sites. A learned potential took the relaxation's first steps, and DFT finished it.", "Another structure of this formula, one from the Materials Project in space group P4/mmm, lies 2 meV per atom below the crystal, which counts as a tie, and has nearly the same volume."]}, "run_times": {"this_property": ["r²SCAN single point, 8 runs: from 2 s (2 atoms, 500 k-points, spin-polarised) to 9 s (4 atoms, 1,728 k-points, spin-polarised, light settings) on 4 vCPUs, summing to 44 s.", "r²SCAN relaxation, 5 runs (spin-polarised): from 8 s (2 atoms, 4,000 k-points, 6 steps) to 39 s (4 atoms, 5,488 k-points, 5 steps) on 4 vCPUs, summing to 82 s.", "r²SCAN single point with band energies (4 atoms, 5,488 k-points, bands at 405 k-points, spin-polarised): 30 s on 4 vCPUs (Intel Xeon Platinum 8259CL).", "The learned potential PET-OMat, first guess at the structure, which DFT may not use (2 atoms): 9 s on 4 vCPUs (AMD EPYC).", "r²SCAN single point, 8 runs: from 5 s (2 atoms, 500 k-points, spin-polarised) to 17 s (8 atoms, 864 k-points, spin-polarised, light settings) on 4 vCPUs (AMD EPYC), summing to 74 s.", "r²SCAN single point, 3 runs (spin-polarised): from 25 s (4 atoms, 2,250 k-points) to 8.1 min (60 atoms, 150 k-points) on 16 vCPUs (AMD EPYC), summing to 8.9 min.", "r²SCAN relaxation, 4 runs (spin-polarised): from 12 s (4 atoms, 784 k-points, 5 steps) to 17 s (2 atoms, 9,826 k-points, 4 steps) on 4 vCPUs (AMD EPYC), summing to 55 s.", "r²SCAN relaxation, 3 runs (spin-polarised): from 12 s (4 atoms, 4,320 k-points, 5 steps) to 4.7 min (60 atoms, 60 k-points, 4 steps) on 16 vCPUs (AMD EPYC), summing to 5.1 min.", "r²SCAN single point with band energies (4 atoms, 4,536 k-points, bands at 369 k-points, spin-polarised): 7 s on 16 vCPUs (AMD EPYC).", "The learned potential PET-OMat, relaxations of the shaken end members, with the choice of their supercell (60 atoms): 19 s on 4 vCPUs (AMD EPYC).", "icet and the learned potential PET-OMat, search for a special quasirandom structure, and its relaxation to start DFT from (60 atoms): 16 s on 4 vCPUs (AMD EPYC).", "Together these used 4.1 vCPU-hours.", "Its runs, timed or not, include those on its pure end members."]}}